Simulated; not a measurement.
{"subject": "A step of wet etching: the Si–Sb bond of SiH₂(OH)–SbH₂, attacked in water by water, with 3 further water molecules", "context": "The cluster is a free molecule that stands for one site of antimony-doped silicon, with no lattice to hold it. The etchant is met in rinses and every aqueous bath. Clusters and etchants are crossed systematically, so this needn't be a workable etch, and one step's rate isn't a film's etch rate.", "cluster_smiles": "O[SiH2:1][SbH2:2]", "etchant_smiles": "[OH2:3]", "numbered_atoms": "1 is the centre, 2 leaves it, and 3 or an atom like it attacks. Protons on N, O, S and halogens are free to move, so the names are of the starting forms.", "total_charge": 0, "method": {"search": "A learned potential (OrbMol-v2), with a correction for the solvent that we fitted to DFT, searched at random for the complexes, intermediates and saddles, with protons passing directly or by way of the other molecules. It kept only paths on which the named etchant breaks the named bond, though a water may bind the centre too, and which leave the cluster's other bonds whole. So an attack by another of the molecules, on another bond or on a capping group may be faster. Most of that search ran on a quicker network that we taught to copy the potential, which then refined the lowest. All structures are closed shells, so no path by way of radicals, or of the solid's own electrons and holes, was searched.", "structures_and_vibrations": "B3LYP-D4 in PySCF, in a C-PCM continuum of water with SMD's radii (but at least 2 Å for metals), then converged the lowest candidates, followed each saddle downhill to both its ends by relaxations in short steps, and gave the vibrations, by differences of its forces. Its basis is def2-SVP on H to F, and def2-TZVP on heavier atoms without the main groups' f functions, with diffuse functions on N, chalcogens and halogens. Every structure, vibration and energy here is from DFT or beyond. ", "energies": "Final energies are single points by PySCF, in the def2-TZVPD basis with density fitting, in SMD's continuum of water at 25 °C, with SMD18's radii for Br and I and at least 2 Å for each metal. Elements past Kr have def2's scalar-relativistic core potentials, and there is no other relativity, no spin–orbit coupling and no counterpoise correction. The second continuum is C-PCM, with 1.2 times the van der Waals radii (1.32 Å for H, and at least 2.4 Å for metals) and no surface tensions. The values in a vacuum are on the same structures. There most ions with two or more negative charges don't bind their last electrons, which only the basis holds in. CCSD(T) is a composite estimate of its basis limit in a vacuum, with ωB97M-V's solvation energy added: Hartree–Fock in quadruple zeta, MP2's correlation extrapolated from triple and quadruple zeta (both by PySCF), and Psi4's DLPNO-CCSD(T) less its local MP2 in triple zeta, with its normal cut-offs, but for a tight one on pairs and looser ones on triples. The bases are jun-cc-pV(n+d)Z for H, B to F and Al to Cl, cc-pwCVnZ for the d block, and aug-cc-pwCVnZ less its highest diffuse shell for the heavier p block, with core potentials from Cu on. The d block's outer cores and the heavier p block's d shells are correlated, and other cores are frozen. On 14 small reactions of ours, the local approximation was 0.014 eV (0.6% of their mean size) from canonical CCSD(T) on average, and at most 0.04 eV (3%), and bound every complex a little too weakly.", "charges_and_bond_orders": "Charges, Wiberg's bond orders (both in intrinsic atomic orbitals) and frontier levels are ωB97M-V's in SMD. Atoms are numbered by their lines in that point's own structure, and angles are in degrees.", "free_energies": "A free energy adds to each method's energy the zero-point and thermal terms of a rigid rotor and harmonic oscillator, with Grimme's free-rotor entropy for soft modes, at 1 mol/L. Each state is the lowest arrangement that was found for it, with no symmetry number or entropy of conformers, so values are for one bond. Changes of conformer and of hydrogen bonds, the moves of protons away from an intermediate's centre or within the reactants' and products' complexes, and a metal's uptake of water are all taken to be fast.", "barriers_and_rates": "The barrier is the largest rise in free energy along the path, from the separate reactants, their complex, or any intermediate that is reached before that rise's top. B3LYP-D4, with estimated thermal terms, judges which minima off the path are so reached. But where such a minimum seemed deep enough to raise the barrier, and its way in lay within about 30 kJ/mol of that top, ωB97M-V at 25 °C settles it for all methods. Every method's barrier is along the path that is lowest by ωB97M-V, which needn't be its own lowest. Rates are Eyring's, with no tunnelling or recrossing. The continuum is that of pure water at 25 °C at every temperature, which is a rough stand-in for a hot or concentrated bath, and its own entropy is counted in the energy. Bringing molecules together costs a gas's entropy here, so a barrier from the separate reactants probably grows too fast with temperature, by roughly 15 kJ/mol in 100 K, and these rates give no reliable activation energy."}, "known_errors": "These calculations missed their check against measurements, in every method. On 31 measured rates of molecules in water, ωB97M-V's barriers are 13 kJ/mol (17%) off on average, which is over a hundredfold in rate. It orders 49 of 53 clearly different pairs of molecules' rates rightly, but its differences are about as far off as the measured ones are large. Against 19 etch rates of Si, Ge and their compounds, each taken as one site's barrier, it's 27 kJ/mol (30%) off, and orders only 16 of 21 clear pairs rightly, so it doesn't predict selectivities. Its 22 activation energies are 30 kJ/mol (51%) too low on average. No molecule tested an oxidation, fluoride's attack on Si, or any bond of Si or Ge but Si–O, and nothing tested HfO₂, ZrO₂, a low-k film or any III–V compound but AlN. In our own tests, three new searches in place of the one, with an earlier and less thorough way of following them up, moved 102 barriers by 4 kJ/mol (6%) on average, 13 of them by over 10, and by at most 26. Converging and vibrating the structures again in a triple-zeta basis on every atom moved 21 smaller cases' barriers by 1.2 kJ/mol (1.4%) on average, and by at most 4. The forces leave out the grid's response. Adding it, on a finer grid, moved 34 structures' free energies by 0.3 kJ/mol on average (0.4% of a typical barrier), and by at most 3.", "separate_reactants": {"about": "The zero of every level is the cluster alone at 1 mol/L, and the etchant together with its waters at 13.8 mol/L, which is pure water's 55.3 shared among such clusters, each in the continuum.", "cluster": {"centre": "Si2", "centre's_charge": 0.86, "centre's_neighbours": [{"atoms": "Si2–Sb3", "group": "SbH₂, which leaves", "length_ang": 2.596, "bond_order": 0.99, "charge": 0.19}, {"atoms": "Si2–O1", "group": "OH", "length_ang": 1.67, "bond_order": 0.74, "charge": -0.91, "hydrogen_bonds_accepted": 0, "angle_from_the_leaving_atom": 115}, {"atoms": "Si2–H5", "group": "H", "length_ang": 1.489, "bond_order": 0.9, "charge": -0.18, "angle_from_the_leaving_atom": 109}, {"atoms": "Si2–H6", "group": "H", "length_ang": 1.483, "bond_order": 0.92, "charge": -0.16, "angle_from_the_leaving_atom": 111}], "highest_filled_eV": -8.729, "lowest_empty_eV": 1.001}, "etchant_with_its_waters": {"molecules": "4 H₂O", "highest_filled_eV": -11.552}}, "mechanism": "direct: no adduct of the new group was found to lie on the path", "lowest_path_found": [{"point": "the reactants' complex", "molecules": "SbSiH₅O + 4 H₂O", "free_energy_at_25_C_kJ_per_mol": {"ωB97M-V": 16.0, "PBE0-D3(BJ)": 9.8, "r²SCAN-D4": 11.6, "LC-ωPBE-D3(BJ)": 13.8, "CCSD(T)": 17.4, "ωB97M-V in C-PCM": 19.8}, "energy_without_thermal_terms_by_ωB97M-V_kJ_per_mol": -29.7, "centre": "Si2", "centre's_charge": 0.85, "centre's_neighbours": [{"atoms": "Si2–Sb3", "group": "SbH₂, which leaves", "length_ang": 2.602, "bond_order": 0.97, "charge": 0.17}, {"atoms": "Si2–O1", "group": "OH", "length_ang": 1.663, "bond_order": 0.75, "charge": -0.91, "hydrogen_bonds_accepted": 1, "angle_from_the_leaving_atom": 112}, {"atoms": "Si2–H9", "group": "H", "length_ang": 1.49, "bond_order": 0.9, "charge": -0.18, "angle_from_the_leaving_atom": 108}, {"atoms": "Si2–H10", "group": "H", "length_ang": 1.484, "bond_order": 0.92, "charge": -0.16, "angle_from_the_leaving_atom": 113}], "imaginary_modes_counted_as_real_per_cm": ["15i"]}, {"point": "saddle 1", "what": "Between the two ends of its descents, Si2–O6 forms, Si2–Sb3 breaks and H18 moves from O6 to O7.", "unstable_mode_per_cm": "586i", "that_mode_mostly_changes": ["O6–H18", "O7–H18"], "free_energy_at_25_C_kJ_per_mol": {"ωB97M-V": 62.2, "PBE0-D3(BJ)": 60.4, "r²SCAN-D4": 55.7, "LC-ωPBE-D3(BJ)": 66.2, "CCSD(T)": 69.7, "ωB97M-V in C-PCM": 59.2}, "energy_without_thermal_terms_by_ωB97M-V_kJ_per_mol": 30.1, "centre": "Si2", "centre's_charge": 1.27, "centre's_neighbours": [{"atoms": "Si2–Sb3", "group": "SbH₂, which leaves", "length_ang": 3.358, "bond_order": 0.29, "charge": -0.49}, {"atoms": "Si2–O1", "group": "OH", "length_ang": 1.67, "bond_order": 0.71, "charge": -0.89, "hydrogen_bonds_accepted": 1, "angle_from_the_leaving_atom": 82}, {"atoms": "Si2–O6", "group": "OH", "length_ang": 1.725, "bond_order": 0.59, "charge": -0.8, "hydrogen_bonds_accepted": 1, "angle_from_the_leaving_atom": 179}, {"atoms": "Si2–H9", "group": "H", "length_ang": 1.47, "bond_order": 0.89, "charge": -0.18, "angle_from_the_leaving_atom": 79}, {"atoms": "Si2–H10", "group": "H", "length_ang": 1.47, "bond_order": 0.88, "charge": -0.19, "angle_from_the_leaving_atom": 79}], "other_changing_bonds": [{"atoms": "O6–H18", "length_ang": 1.217, "bond_order": 0.41}, {"atoms": "O7–H18", "length_ang": 1.198, "bond_order": 0.42}]}, {"point": "intermediate 1", "what": "an intermediate with the bond broken and a new group on the centre", "molecules": "SiH₄O₂ + SbH₂⁻ + H₃O⁺ + 2 H₂O", "free_energy_at_25_C_kJ_per_mol": {"ωB97M-V": 39.3, "PBE0-D3(BJ)": 38.4, "r²SCAN-D4": 32.8, "LC-ωPBE-D3(BJ)": 46.5, "CCSD(T)": 47.1, "ωB97M-V in C-PCM": 39.7}, "energy_without_thermal_terms_by_ωB97M-V_kJ_per_mol": -8.8, "centre": "Si2", "centre's_charge": 1.38, "centre's_neighbours": [{"atoms": "Si2–Sb3", "group": "SbH₂, which leaves", "length_ang": 4.393, "bond_order": 0, "charge": -0.46}, {"atoms": "Si2–O1", "group": "OH", "length_ang": 1.658, "bond_order": 0.74, "charge": -0.88, "hydrogen_bonds_accepted": 1, "angle_from_the_leaving_atom": 61}, {"atoms": "Si2–O5", "group": "OH", "length_ang": 1.658, "bond_order": 0.74, "charge": -0.88, "hydrogen_bonds_accepted": 1, "angle_from_the_leaving_atom": 63}, {"atoms": "Si2–H9", "group": "H", "length_ang": 1.472, "bond_order": 0.91, "charge": -0.17, "angle_from_the_leaving_atom": 153}, {"atoms": "Si2–H10", "group": "H", "length_ang": 1.479, "bond_order": 0.87, "charge": -0.2, "angle_from_the_leaving_atom": 93}]}, {"point": "saddle 2", "what": "Between the two ends of its descents, H19 moves from O7 to Sb3.", "unstable_mode_per_cm": "1190i", "that_mode_mostly_changes": ["O7–H19", "Sb3–H19"], "free_energy_at_25_C_kJ_per_mol": {"ωB97M-V": 40.2, "PBE0-D3(BJ)": 37.9, "r²SCAN-D4": 28.2, "LC-ωPBE-D3(BJ)": 45.9, "CCSD(T)": 47.3, "ωB97M-V in C-PCM": 36.8}, "energy_without_thermal_terms_by_ωB97M-V_kJ_per_mol": 3.1, "centre": "Si2", "centre's_charge": 1.39, "centre's_neighbours": [{"atoms": "Si2–Sb3", "group": "SbH₂, which leaves", "length_ang": 4.531, "bond_order": 0, "charge": -0.27}, {"atoms": "Si2–O1", "group": "OH", "length_ang": 1.637, "bond_order": 0.8, "charge": -0.93, "hydrogen_bonds_accepted": 0, "angle_from_the_leaving_atom": 95}, {"atoms": "Si2–O5", "group": "OH", "length_ang": 1.668, "bond_order": 0.71, "charge": -0.88, "hydrogen_bonds_accepted": 1, "angle_from_the_leaving_atom": 81}, {"atoms": "Si2–H9", "group": "H", "length_ang": 1.476, "bond_order": 0.89, "charge": -0.19, "angle_from_the_leaving_atom": 150}, {"atoms": "Si2–H10", "group": "H", "length_ang": 1.476, "bond_order": 0.88, "charge": -0.2, "angle_from_the_leaving_atom": 37}], "other_changing_bonds": [{"atoms": "Sb3–H19", "length_ang": 2.064, "bond_order": 0.51}, {"atoms": "O7–H19", "length_ang": 1.213, "bond_order": 0.42}]}, {"point": "the products' complex", "molecules": "SiH₄O₂ + SbH₃ + 3 H₂O", "free_energy_at_25_C_kJ_per_mol": {"ωB97M-V": -63.5, "PBE0-D3(BJ)": -51.4, "r²SCAN-D4": -58.5, "LC-ωPBE-D3(BJ)": -58.4, "CCSD(T)": -58.4, "ωB97M-V in C-PCM": -55.6}, "energy_without_thermal_terms_by_ωB97M-V_kJ_per_mol": -95.1, "centre": "Si2", "centre's_charge": 1.38, "centre's_neighbours": [{"atoms": "Si2–Sb3", "group": "SbH₃, which leaves", "length_ang": 4.428, "bond_order": 0, "charge": 0.35}, {"atoms": "Si2–O1", "group": "OH", "length_ang": 1.647, "bond_order": 0.77, "charge": -0.94, "hydrogen_bonds_accepted": 0}, {"atoms": "Si2–O5", "group": "OH", "length_ang": 1.642, "bond_order": 0.78, "charge": -0.95, "hydrogen_bonds_accepted": 0}, {"atoms": "Si2–H9", "group": "H", "length_ang": 1.485, "bond_order": 0.85, "charge": -0.23}, {"atoms": "Si2–H10", "group": "H", "length_ang": 1.477, "bond_order": 0.89, "charge": -0.2}]}], "barrier": {"at_25_C_kJ_per_mol": {"ωB97M-V": 62.2, "PBE0-D3(BJ)": 60.4, "r²SCAN-D4": 55.7, "LC-ωPBE-D3(BJ)": 66.2, "CCSD(T)": 69.7, "ωB97M-V in C-PCM": 59.2}, "range_over_the_methods_kJ_per_mol": 14.0, "that_range_as_percent_of_ωB97M-V's_barrier": 22, "by_ωB97M-V_it_runs": "from the separate reactants to saddle 1", "its_parts_by_ωB97M-V_kJ_per_mol": {"energy_in_a_vacuum": 94.8, "the_continuum": -64.7, "zero_point_energy": -4.6, "thermal_enthalpy": 1.6, "minus_T_times_entropy": 35.1}, "the_same_rise_by_the_structures'_B3LYP-D4_kJ_per_mol": 71.8}, "rates": [{"celsius": 25, "barrier_by_ωB97M-V_kJ_per_mol": 62.2, "log10_of_the_rate_per_second_in_pure_water": {"ωB97M-V": 1.9, "PBE0-D3(BJ)": 2.2, "r²SCAN-D4": 3.0, "LC-ωPBE-D3(BJ)": 1.2, "CCSD(T)": 0.6, "ωB97M-V in C-PCM": 2.4}}, {"celsius": 80, "barrier_by_ωB97M-V_kJ_per_mol": 70.0, "log10_of_the_rate_per_second_in_pure_water": {"ωB97M-V": 2.5, "PBE0-D3(BJ)": 2.8, "r²SCAN-D4": 3.5, "LC-ωPBE-D3(BJ)": 1.9, "CCSD(T)": 1.4, "ωB97M-V in C-PCM": 3.0}}, {"celsius": 160, "barrier_by_ωB97M-V_kJ_per_mol": 81.6, "log10_of_the_rate_per_second_in_pure_water": {"ωB97M-V": 3.1, "PBE0-D3(BJ)": 3.3, "r²SCAN-D4": 3.9, "LC-ωPBE-D3(BJ)": 2.6, "CCSD(T)": 2.2, "ωB97M-V in C-PCM": 3.5}}], "net_reaction": {"about": "That bond's reaction with the neutral reagent, between separate molecules in the continuum with no explicit water, each at 1 mol/L but for water, which is pure. Against eight measured equilibria, ωB97M-V's net reactions are 28 kJ/mol (109%) too favourable for the four in which HF replaces a borate's OH, and 6 (47%) off on average for the rest.", "smiles": "O + O[SiH2][SbH2] >> O[SiH2]O + [SbH3]", "free_energy_at_25_C_kJ_per_mol": {"ωB97M-V": -86.1, "PBE0-D3(BJ)": -68.7, "r²SCAN-D4": -81.3, "LC-ωPBE-D3(BJ)": -77.3, "CCSD(T)": -81.2, "ωB97M-V in C-PCM": -90.2}, "energy_without_thermal_terms_by_ωB97M-V_kJ_per_mol": -68.7}, "other_saddles_or_held_points": {"about": "These are the structures' own B3LYP-D4 energies, with no thermal terms, above the reactants' complex. None is on the paths above.", "list": [{"between": ["intermediate 1", "an adduct"], "is_a_saddle": true, "energy_kJ_per_mol": 75.8, "changing_bonds_ang": ["Si–Sb 3.36", "O–H 1.22", "O–H 1.20"]}, {"between": ["the reactants' complex", "an intermediate with the bond broken and a new group on the centre"], "is_a_saddle": true, "energy_kJ_per_mol": 86.9, "changing_bonds_ang": ["Si–Sb 3.44"]}, {"between": ["the reactants' complex", "an adduct"], "is_a_saddle": true, "energy_kJ_per_mol": 89.0, "changing_bonds_ang": ["Si–O 1.83", "O–H 1.17", "O–H 1.26", "O–H 1.03", "O–H 1.53"]}]}, "starts_in_the_search": 8425, "series": ["SiH₂(OH) bound to a dopant, in which what changes is the group that leaves", "SiH₂(OH)–SbH₂ with each etchant"], "structures_ang": {"the separate cluster": ["O -0.702 0.194 1.533", "Si -0.836 0.371 -0.122", "Sb 1.322 -0.188 -1.454", "H -0.374 -0.653 1.872", "H -1.944 -0.478 -0.640", "H -1.207 1.795 -0.306", "H 2.279 0.631 -0.284", "H 1.463 -1.673 -0.599"], "the reactants' complex": ["O -1.722 -0.368 -0.373", "Si -0.959 -1.417 -1.414", "Sb 1.571 -1.672 -0.863", "O -1.165 2.320 -0.525", "O 1.330 0.304 2.330", "O 1.457 2.048 0.220", "O -1.243 -0.568 2.220", "H -1.295 2.632 -1.434", "H -1.585 -2.767 -1.336", "H -1.204 -0.866 -2.770", "H 1.737 -2.699 -2.236", "H 1.968 -0.288 -1.803", "H -1.437 1.371 -0.537", "H 1.876 -0.450 2.056", "H 0.525 2.180 -0.090", "H 1.394 0.940 1.572", "H 1.881 1.546 -0.493", "H -1.569 -0.490 0.612", "H -1.267 -1.476 2.559", "H -0.295 -0.282 2.306"], "saddle 1": ["O -0.138 -0.047 -1.168", "Si -0.901 0.796 0.056", "Sb -2.871 1.804 -2.469", "O 2.215 1.705 1.970", "O 0.716 -2.646 -0.734", "O 0.091 0.286 1.372", "O 0.613 -2.035 1.785", "H -0.574 0.106 -2.026", "H -0.697 2.252 0.102", "H -2.208 0.274 0.479", "H -3.181 0.306 -3.281", "H -1.735 2.245 -3.699", "H 1.985 2.613 2.227", "H 0.906 0.840 1.590", "H 1.615 -2.782 -1.074", "H 0.459 -1.737 -1.022", "H 2.812 1.807 1.211", "H 0.329 -0.883 1.617", "H -0.125 -2.493 2.221", "H 0.686 -2.409 0.843"], "intermediate 1": ["O -1.705 -0.677 -0.070", "Si -1.703 0.417 -1.315", "Sb -0.138 1.677 2.592", "O 1.875 -0.616 0.980", "O -0.342 1.363 -1.309", "O 2.261 0.448 -1.322", "O 0.292 -2.530 0.347", "H -1.685 -0.292 0.832", "H -1.657 -0.369 -2.559", "H -2.898 1.281 -1.209", "H -0.423 2.674 1.198", "H -1.623 0.828 2.287", "H 1.268 -1.425 0.786", "H 0.046 -3.126 1.071", "H -0.215 1.914 -0.508", "H 1.288 0.075 1.479", "H 1.342 0.764 -1.492", "H 2.441 -0.214 -2.009", "H -0.513 -1.991 0.160", "H 2.088 -0.201 0.060"], "saddle 2": ["O -0.778 1.726 -1.570", "Si -0.694 2.440 -0.100", "Sb 2.651 -0.211 1.420", "O 0.441 -0.692 -1.810", "O -1.532 1.600 1.073", "O -1.226 -2.276 -0.309", "O -0.547 -0.823 1.778", "H -0.336 0.848 -1.705", "H -1.288 3.782 -0.264", "H 0.686 2.470 0.422", "H 2.647 -0.032 -0.303", "H 3.160 -1.855 1.262", "H 0.781 -0.925 -2.689", "H -0.826 -1.431 1.019", "H -2.502 1.581 1.032", "H 1.231 -0.613 -1.236", "H -0.911 -3.192 -0.264", "H -0.637 -1.826 -0.961", "H 0.641 -0.633 1.626", "H -0.962 0.061 1.579"], "the products' complex": ["O 0.737 -1.413 -2.001", "Si -0.816 -1.711 -1.541", "Sb 0.164 -0.678 2.652", "O -1.719 1.585 -0.059", "O -1.838 -0.450 -1.793", "O 2.179 0.199 -0.325", "O 0.780 2.588 -0.537", "H -1.449 -0.107 2.496", "H -0.838 -2.084 -0.104", "H -1.288 -2.809 -2.409", "H -0.375 -2.273 2.984", "H 0.199 -0.278 4.323", "H -1.690 1.208 0.836", "H -0.820 1.978 -0.200", "H 3.147 0.169 -0.378", "H -1.815 0.310 -1.145", "H 1.300 -0.847 -1.416", "H 1.959 -0.082 0.584", "H 0.831 2.908 -1.451", "H 1.351 1.786 -0.515"]}, "run_times": ["search by a learned potential (OrbMol-v2) plus a model of solvation, 2 runs (12 to 20 atoms): 287 to 1,062 s each on 16 vCPUs (AMD EPYC).", "convergence of saddles, with the descents to their ends, by B3LYP-D4 in C-PCM water, in PySCF, 9 runs (20 atoms): 149 to 1,196 s each on 8 vCPUs (AMD EPYC, Intel Xeon).", "relaxation of the lowest candidates by B3LYP-D4 in C-PCM water, in PySCF, 3 runs (20 atoms): 213 to 300 s each on 8 vCPUs (AMD EPYC, Intel Xeon).", "vibrations by B3LYP-D4 in C-PCM water, in PySCF, 5 runs (20 atoms): 299 to 355 s each on 16 vCPUs (AMD EPYC, Intel Xeon).", "search by a learned potential (OrbMol-v2) plus a model of solvation, 4 runs (3 to 8 atoms): 10 to 135 s each on 4 vCPUs (AMD EPYC).", "relaxation of the lowest candidates by B3LYP-D4 in C-PCM water, in PySCF, 5 runs (3 to 12 atoms): 12 to 133 s each on 4 vCPUs (AMD EPYC).", "vibrations by B3LYP-D4 in C-PCM water, in PySCF, 5 runs (3 to 12 atoms): 7 to 235 s each on 4 vCPUs (AMD EPYC, Intel Xeon).", "def2-TZVPD single points in PySCF, in four functionals in SMD water, and in ωB97M-V also in C-PCM and a vacuum, 10 runs (3 to 20 atoms): 18 to 424 s each on 4 vCPUs (AMD EPYC, Intel Xeon)."]}